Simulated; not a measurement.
{"step": "Ru(acac)3* → Ru(CH3C(O)CC(CH3)O)(acac)2* + H*", "covered_by": "CH3*, 4 in the cell, or 2.5 a nm²", "abbreviations": {"acac": "acetylacetonate, C5H7O2"}, "face": "RuAl(100)", "about": "Part of a network of reactions for the thermal atomic layer deposition of RuAl on itself. The slab was cut from the crystal at rev-vdW-DF2's lattice (a = 2.993 Å), and is 8.8 Å thick, with its lowest 57% of atoms held and Al outermost. In rev-vdW-DF2 it had the lowest surface energy of 8 endings of 5 low-index faces that aren't polar, each in its smallest cell, at chemical potentials midway between those of the film's equilibria with its two neighbouring solids. In rev-vdW-DF2's tests of this slab with Cl, CO and an adatom, a finer k-mesh than the energies' moved an energy of adsorption by up to 0.02 eV (0.9%), a wider cell (where the site was the same) by 0.02 eV (0.9%), and more held layers by 0.02 eV (1.2%), where the percentages are of those energies' mean size.", "method": "Plane-wave PAW DFT in our DFT code. rev-vdW-DF2 made the structures and vibrations, from starts that learned potentials proposed, and r²SCAN+rVV10, optB88-vdW and RPBE are single points on those structures. optB88-vdW is close kin to rev-vdW-DF2, so their agreement shows little. RPBE has no dispersion, so it binds large fragments too weakly, to the slab and to each other. A star marks what is adsorbed. Energies are electronic, with no zero-point energy unless they say so. PET-MAD ran with D3 dispersion. The slab is Al72Ru54, with its lowest 72 atoms held, in a cell of 1.61 nm² by 30 Å, with a dipole correction. Its k-mesh is 2×2 shifted for structures and 3×3 for energies, which are extrapolated from a Gaussian smearing of 0.2 eV. Each energy had a search for lower electronic states. rev-vdW-DF2's also tested for a magnet, and the other methods have spin only where it found one. In a bond or a structure the slab's atoms are marked (s) and the layer's (l), and z is from the slab's highest atom under the layer alone. Atoms count as bonded within 1.22 times the sum of their covalent radii plus 0.1 Å, and hollows of different stacking aren't told apart. Wavenumbers are with the slab held still, so by the reduced mass the stretch of a bond to one of its atoms is too low, by up to about half where that atom is much the lighter. The layer is held still too, so the stretch of a heavy atom's bond to one of its light atoms can be several times too low. The layer's copies are spectators, and whatever the equation names is added to them. Every structure has that same count, which stay whole on the slab but are arranged anew, and its energy is taken against the layer alone, as its own search arranged it, which needn't be the lowest way. What is added can squeeze the spectators into the rest of a small cell, which can cost more than on a wide face at this coverage. Only a metal atom that is added, bare or in a complex, may bond to spectators, and not if one of its ligands is their like. Any other bond to one counts as another species, and so as another step. Whether such a layer would form, or last at a process's temperature, isn't tested here. Each reactant and product is at its lowest found, in a cell of its own with the whole layer. But Ru(acac)3* was sought by landing the free molecule, so a lower form may lie behind a barrier. A path may pass through such a form, and the values still count from the given one.", "the_layer_alone_in_rev-vdW-DF2": {"copies_by_their_bonds": {"C to 1 Al": 4}}, "search": "The learned potential PET-MAD began 18 scans and 40 guesses with the bonds half made, tried tops in 112 further arrangements of the spectators, and refined the lowest. DFT tried 2 of its lowest paths, and a lower one may exist. Moves between sites, of the spectators too, are taken to be faster than the step.", "known_errors": ["Against 15 barriers of small molecules on Ru, Rh, Ir and NiAl, derived from measurements (three are those of functionals that match molecular beams, one of them RPBE), the mean absolute error was 0.41 eV (46% of the mean size) in rev-vdW-DF2, 0.50 (55%) in r²SCAN+rVV10, 0.35 (39%) in optB88-vdW and 0.16 (18%) in RPBE. On average rev-vdW-DF2 put the 7 from the gas 0.56 eV (77%) too low, the 5 splittings on the surface 0.29 eV (31%) too low and the 3 recombinations 0.28 eV (22%) too high. In rev-vdW-DF2, 29 differences between them of over 0.2 eV (0.87 on average) were 58% off, and 86% had the right sign. So rev-vdW-DF2 missed our pass mark (0.2 eV and 25%, with differences under 50% off and 85% right in sign). RPBE met it. Trends between faces are barely tested. No measured case had a halogen, a precursor or a large ligand, or was on Mo or a silicide.", "In all 26 whole reactions that were checked against tabulated enthalpies (of metal halides, carbonyls and RuO₄), all four methods put the way from the gaseous precursor to the film too far uphill, by a mean 1.6 to 1.9 eV a molecule (47% to 57% of the mean size). Their spread doesn't show this error, and how it's shared among the steps is unknown.", "That check is of clean faces. Among spectators only two values were checked, water's binding among O on Ru and CO's barrier to burning among O on Rh (with 0.44 of a layer, against the measured 0.5), and the mean absolute error was 0.18 eV (20% of the mean size) in rev-vdW-DF2, 0.33 (37%) in r²SCAN+rVV10, 0.18 (21%) in optB88-vdW and 0.27 (30%) in RPBE. These are too few for a pass.", "A lower arrangement may exist. A fragment that is no step's reactant has seldom had such a start.", "Of 161 random states and tops on covered faces, a search twice as long from another seed found one lower by over 0.1 eV for 29 (18%), by 1.12 eV at most, and only a higher one for 25. It found one for 1 of the 2 that had none.", "In 14 random cases with no spin in the narrower cells, VASP's r²SCAN+rVV10 gave the saddles' heights over their two ends within 0.008 eV of this program's on average (1.0% of their mean size), and 0.04 eV at worst."], "outcome": "The top is a saddle that was converged on DFT's forces, with a negative curvature along its mode. DFT relaxations from its two sides gave the structures before and after it. Those could stop at 0.05 eV/Å, so either may be a shelf and no true minimum.", "top_above_the_reactants_eV": {"covered": {"rev-vdW-DF2": 2.14, "r²SCAN+rVV10": 2.21, "optB88-vdW": 2.2, "RPBE": 2.61, "range": "0.47 eV, 21% of their mean size (0.07 eV without RPBE)"}, "clean": {"r²SCAN+rVV10": 2.32, "optB88-vdW": 2.04, "RPBE": 3.02}}, "top_above_the_free_molecule_eV": {"covered": {"rev-vdW-DF2": -1.53, "r²SCAN+rVV10": -1.41, "optB88-vdW": -1.91, "RPBE": 1.97, "range": "3.88 eV, 228% of their mean size (0.50 eV without RPBE)", "signs": "differ, but only by RPBE's"}, "clean": {"rev-vdW-DF2": -1.51, "r²SCAN+rVV10": -1.1, "optB88-vdW": -1.81, "RPBE": 2.16}}, "rise_of_the_top_from_the_clean_face_eV": {"rev-vdW-DF2": -0.03, "r²SCAN+rVV10": -0.3, "optB88-vdW": -0.09, "RPBE": -0.19, "range": "0.27 eV, 177% of their mean size (0.27 eV without RPBE)", "signs": "too near zero to tell"}, "rates": {"about": "By transition-state theory, at kT/h over the highest in free energy of the top and the two sides, with no tunnelling, diffusion or count of equivalent paths. Where two fragments meet, a constant is per site, and is to be multiplied by both coverages. The adsorbate's atoms vibrate harmonically on a rigid slab, with imaginary modes and those under 50 cm⁻¹ raised to that, which understates the entropy of what is loosely bound. They leave out the layer's own vibrations and the entropy of its arrangements. The products apart have no energy here, so no rise to them is counted.", "°C": [200, 300, 400], "forward": {"rev-vdW-DF2_zero_point_change_to_the_top_eV": -0.19, "rev-vdW-DF2_prefactor_over_the_top_at_300_°C_per_s": "1.8e+12", "log10_rate_constant_per_s": {"rev-vdW-DF2": [-8.6, -4.9, -2.3], "r²SCAN+rVV10": [-9.4, -5.5, -2.9], "optB88-vdW": [-9.2, -5.4, -2.8], "RPBE": [-13.7, -9.1, -5.9], "range": [5.1, 4.2, 3.6], "range_without_RPBE": [0.8, 0.6, 0.6]}}, "from_the_gas": {"about": "Of an ideal gas that is trapped at every collision, and then either leaves or takes this step, on 15 sites a nm². It assumes a free way to where the path begins, which may be a ready hole in the layer, so the real chance may be orders of magnitude lower.", "collisions_per_site_and_s_at_10_Pa": [4000.0, 3700.0, 3400.0], "log10_chance_per_collision_if_the_way_in_is_free": {"rev-vdW-DF2": [0.0, 0.0, 0.0], "r²SCAN+rVV10": [0.0, 0.0, 0.0], "optB88-vdW": [0.0, 0.0, 0.0], "RPBE": [-29.1, -25.7, -23.3], "range": [29.1, 25.7, 23.3], "range_without_RPBE": [0.0, 0.0, 0.0]}}}, "in_rev-vdW-DF2": {"apart": {"Ru(acac)3*": "C to 1 Al; O to 1 Al (×3)"}, "along_the_path": {"before": {"eV_against_the_top_on_the_structures_mesh": -0.54, "parting_C22–H23_Å": 1.1, "bonded": "O to 1 Al (×3); C to 1 Al (×2)"}, "top": {"eV_against_the_top_on_the_structures_mesh": 0.0, "parting_C22–H23_Å": 1.48, "bonded": "O to 1 Al (×3); C to 1 Al (×2); H to 2 Al and 1 Ru"}, "after": {"eV_against_the_top_on_the_structures_mesh": -0.36, "parting_C22–H23_Å": 2.13, "bonded": "O to 1 Al (×3); C to 1 Al (×2); H to 1 Al and 1 Ru"}}, "at_the_top": {"bonds_to_the_slab_Å": {"O7–Al(s)": [1.95], "C22–Al(s)": [2.05], "H23–Al(s)": [1.91, 1.99], "H23–Ru(s)": [2.0], "C24–Al(s)": [2.05], "O29–Al(s)": [1.81], "O43–Al(s)": [1.97]}, "own_bonds_Å": {"C2–C6": 1.5, "Ru1–O7": 2.18, "C6–O7": 1.34, "C6–C8": 1.38, "C8–C10": 1.42, "C10–C11": 1.5, "Ru1–O15": 2.02, "C10–O15": 1.27, "C16–C20": 1.51, "Ru1–O21": 2.01, "C20–O21": 1.3, "C20–C22": 1.43, "C22–C24": 1.54, "C24–C25": 1.52, "Ru1–O29": 2.09, "C24–O29": 1.5, "C30–C34": 1.5, "Ru1–O35": 1.98, "C34–O35": 1.27, "C34–C36": 1.43, "C36–C38": 1.38, "C38–C39": 1.5, "Ru1–O43": 2.27, "C38–O43": 1.34}, "bader_charge_e": -3.03, "bader_charges_e": {"Ru1": 1.32, "C2": -0.04, "C6": 0.61, "O7": -1.29, "C8": -0.04, "C10": 0.79, "C11": 0.01, "O15": -1.08, "C16": 0.01, "C20": 0.66, "O21": -1.04, "C22": -0.67, "C24": -0.16, "C25": 0.02, "O29": -1.22, "C30": 0.02, "C34": 0.79, "O35": -1.04, "C36": -0.03, "C38": 0.6, "C39": -0.01, "O43": -1.29}, "work_function_eV": {"the_layer_alone": 4.22, "with_it": 3.71}, "wavenumbers_cm-1": "1175i 37 51 56 59 65 77 83 87 102 120 130 139 145 155 159 168 175 183 195 200 203 216 229 239 243 245 256 266 275 279 290 307 323 339 359 394 418 425 441 445 460 492 507 513 568 569 578 602 614 619 634 666 678 685 723 778 779 843 892 900 919 922 930 962 968 985 986 992 994 997 1003 1010 1015 1016 1068 1079 1141 1169 1170 1173 1237 1243 1260 1301 1313 1332 1334 1340 1342 1346 1363 1376 1400 1404 1408 1410 1411 1416 1422 1425 1426 1431 1443 1443 1495 1498 1555 1565 2812 2855 2903 2918 2940 2946 2956 2961 2963 2968 2975 3002 3003 3010 3014 3029 3049 3057 3074 3082", "to_the_nearest_spectators_Å": ["H12–H(l) 2.33", "C34–H(l) 2.75", "H17–H(l) 2.76"], "structure_Å": "Ru1 0.00 0.00 2.70; C2 2.69 -3.35 2.33; H3 3.63 -3.46 1.74; H4 1.88 -3.91 1.85; H5 2.90 -3.82 3.30; C6 2.31 -1.91 2.51; O7 1.36 -1.40 1.72; C8 2.95 -1.22 3.52; H9 3.81 -1.74 3.96; C10 2.57 -0.02 4.18; C11 3.51 0.63 5.15; H12 4.21 1.28 4.60; H13 2.95 1.25 5.86; H14 4.11 -0.11 5.69; O15 1.42 0.50 4.05; C16 -0.41 -4.13 3.49; H17 -1.28 -4.47 4.07; H18 -0.23 -4.90 2.71; H19 0.45 -4.06 4.17; C20 -0.72 -2.80 2.85; O21 -0.39 -1.77 3.58; C22 -1.46 -2.72 1.63; H23 -0.90 -2.14 0.40; C24 -2.45 -1.55 1.62; C25 -3.36 -1.47 2.84; H26 -3.92 -2.42 2.94; H27 -4.10 -0.66 2.72; H28 -2.81 -1.29 3.78; O29 -1.70 -0.25 1.52; C30 -2.24 2.56 5.30; H31 -2.88 1.71 5.57; H32 -2.87 3.38 4.91; H33 -1.73 2.94 6.20; C34 -1.23 2.14 4.27; O35 -1.26 0.92 3.92; C36 -0.28 3.10 3.82; H37 -0.24 4.01 4.41; C38 0.62 3.01 2.79; C39 1.67 4.07 2.66; H40 1.71 4.70 3.56; H41 2.66 3.60 2.52; H42 1.48 4.72 1.79; O43 0.65 2.02 1.88; Al(s) 0.98 -1.77 -0.15; Al(s) -1.36 -3.95 -0.01; Ru(s) -1.18 -1.84 -1.56; Al(s) -3.36 -1.79 -0.20; Al(s) -1.32 0.26 -0.17; Al(s) 0.83 2.31 -0.06; H(l) 4.18 1.82 2.33; H(l) -2.83 3.30 2.36; H(l) -3.41 -5.10 2.44"}}, "doubts": ["The barrier to getting through the layer from the gas has no estimate here, and may be what limits this step."], "run_times": ["a search for a fragment's layers with the learned potential PET-MAD (214 atoms): 13,337 s on 16 vCPUs (Intel Xeon).", "anneals by molecular dynamics, and relaxations with a learned potential, and not DFT (142 atoms): 139 s on one shared H100.", "relaxations with a learned potential, and not DFT (142 atoms): 1 s on one shared H100.", "rev-vdW-DF2 relaxation of a slab in our DFT code, 4 runs (142 atoms): 160 to 720 s each on 16 vCPUs (AMD EPYC, Intel Xeon).", "rev-vdW-DF2 single point on a slab in our DFT code, with a search for lower electronic states, 4 runs (142 to 185 atoms): 152 to 503 s each on 16 vCPUs (AMD EPYC, Intel Xeon).", "a search for a fragment's poses with the learned potential PET-MAD (169 atoms): 2,971 s on 16 vCPUs (AMD EPYC).", "a search for a step's saddles with the learned potential PET-MAD, 2 runs (169 to 185 atoms): 2,125 to 4,619 s each on 16 vCPUs (AMD EPYC).", "a search for a fragment's poses among spectators with the learned potential PET-MAD (185 atoms): 1,142 s on 16 vCPUs (AMD EPYC).", "rev-vdW-DF2 search for a saddle and its ends in our DFT code, with the learned potential PET-MAD choosing the steps (185 atoms): 1,685 s on 16 vCPUs (Intel Xeon).", "r²SCAN+rVV10 single point on a slab in our DFT code, with a search for lower electronic states, 2 runs (142 to 185 atoms): 611 to 707 s each on 16 vCPUs (Intel Xeon).", "optB88-vdW single point on a slab in our DFT code, with a search for lower electronic states, 2 runs (142 to 185 atoms): 136 to 409 s each on 16 vCPUs (AMD EPYC, Intel Xeon).", "RPBE single point on a slab in our DFT code, with a search for lower electronic states, 2 runs (142 to 185 atoms): 81 to 90 s each on 16 vCPUs (AMD EPYC).", "rev-vdW-DF2 force constants of an adsorbate by finite differences in our DFT code, 8 runs (185 atoms): 1,211 to 3,167 s each on 16 vCPUs (AMD EPYC, Intel Xeon)."]}